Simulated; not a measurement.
{"formula": "Cr2(PO4)(P2O7)", "space_group": "C2/c", "property": "band gap", "method": {"name": "HSE06, without phonons or spin–orbit coupling", "program": "dft", "known_error": "In our tests on 44 magnetic insulators of 3d metals, HSE06 missed the measured gap, mostly an edge of absorption, by 0.7 eV on average, and was usually too wide."}, "notes": ["Those differ slightly, which adds to the error of any difference between the runs, and can by itself fail a check.", "The least direct gap is taken within one spin.", "HSE06 can hold up moments and open a false gap in a compound that is really a metal, as many with one d electron or a mixed valence are.", "Coordinates of k are in the reciprocal axes of the conventional cell.", "The remaining notes are on the crystal's structure and ground state.", "r²SCAN+U can choose the wrong magnetic order, or give one to a crystal that really has none."], "caution": "The crystal's structure or ground state is in some doubt; see the notes after the results.", "values": {"band_gap_eV": 0.45, "gap_type": "indirect", "valence_top_at": "zone-boundary point k = (1, 0, 0)", "conduction_bottom_at": "Γ", "least_direct_gap_eV": 0.49, "least_direct_gap_at": "zone-boundary point k = (1, 0, 0)", "sizes_of_the_largest_moments_within_atomic_spheres_μB": {"Cr": 2.15}}, "structure": {"cell": {"a": 11.436, "b": 8.37, "c": 8.713, "beta": 113.72}, "sites": [["Cr", "8f", 0.1259, 0.2392, 0.0391], ["P", "4e", 0, 0.0426, 0.25], ["P", "8f", 0.1097, 0.4364, 0.7099], ["O", "4e", 0, 0.4796, 0.25], ["O", "8f", 0.0446, 0.3232, 0.5652], ["O", "8f", 0.0769, 0.056, 0.9047], ["O", "8f", 0.0949, 0.1474, 0.2122], ["O", "8f", 0.1856, 0.4329, 0.1754], ["O", "8f", 0.1901, 0.3417, 0.8718]], "relaxed_in": "r²SCAN+U (U = 1 eV on Cr)", "starting_structure": "a calculated one from the Materials Project"}, "ground_state": {"method": "r²SCAN+U", "program": "dft", "energy_above_hull_meV_per_atom": 12, "band_gap_eV": 0.08, "magnetic_order": "ferromagnetic", "kind_of_order_is_decided_in_this_method": false}, "notes_on_the_results": {"notes": ["Both edges belong to the majority spin.", "The remaining notes are on the crystal's structure and ground state.", "The magnetic order is undecided, since the lowest states are too close to rank with confidence."]}, "run_times": {"this_property": ["HSE06 single point with band energies, 2 runs (32 atoms, 18 k-points, spin-polarised): 62 s (bands at 5 k-points) and 69 s (bands at 8 k-points) on 16 vCPUs (AMD EPYC).", "PBEsol+U single point, 2 runs (32 atoms, 9 k-points, spin-polarised): 6 to 7 s each on 4 vCPUs.", "PBEsol+U search for the lowest filling of the orbitals (32 atoms, 9 k-points, spin-polarised, light settings): 87 s on 4 vCPUs (Intel Xeon Platinum 8488C).", "HSE06 single point with band energies (32 atoms, 18 k-points, bands at 8 k-points, spin-polarised): 5.6 min on 16 vCPUs (AMD EPYC).", "Together these used 2.2 vCPU-hours."]}}